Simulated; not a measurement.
{"formula": "Ag2MnF6", "space_group": "C2/m", "property": "dielectric response", "method": {"name": "r²SCAN+U (U = 1.7 eV on Mn) finite displacements for the vibrations and the Born charges, by forces and Berry phases, and HSE06 perturbation theory for the electronic permittivity, at 0 K, in its magnetic order", "program": "dft", "known_error": "In our tests of this method on magnetic insulators in which HSE06 gave a value, most of them with a U, the electronic permittivity was typically 5% from the measured one (12 crystals, whose mean errors reached 10%), and the static one typically 7% (15, many measured at room temperature, whose mean errors reached 21%)."}, "notes": ["Perturbation theory here doesn't take r²SCAN with spin, so the electronic permittivity is HSE06's, on the same structure.", "The indices and the reflectance, at normal incidence, hold well below the gap and above the vibrations, and the polarisability is by Clausius and Mossotti's relation. A single permittivity is a mean over directions, and the single index and the reflectance follow from the mean electronic permittivity. The principal indices are listed lowest first, and the birefringence is their spread.", "Tensors have x along a and y in the plane of a and b, and a Born tensor is that of the atom at its site's listed position, with a row for each direction of the field. An element's sites are numbered in the structure's order.", "The listed frequencies are harmonic, at Γ and transverse, with each degenerate set given once, and a negative one is imaginary. Stability away from Γ wasn't calculated.", "The remaining notes are on the crystal's structure and ground state.", "In our tests on five chlorides and bromides, the gap in r²SCAN with a U was up to 1.5 eV too narrow. We have tested no fluoride, whose gap may be several eV too narrow.", "r²SCAN+U can choose the wrong magnetic order, or give one to a crystal that really has none."], "caution": "Some of these results are doubtful; see the notes after them.", "structure": {"cell": {"a": 6.63, "b": 7.154, "c": 5.624, "beta": 114.47}, "sites": [["Ag", "4i", 0.354, 0, 0.6356], ["Mn", "2a", 0, 0, 0], ["F", "4i", 0.2815, 0, 0.0219], ["F", "8j", 0.0807, 0.175, 0.2594]], "relaxed_in": "r²SCAN+U (U = 1.7 eV on Mn)", "starting_structure": "a calculated one from the Alexandria database"}, "values": {"static_permittivity": 6.53, "electronic_permittivity": 3.2, "ionic_permittivity": 3.33, "refractive_index": 1.79, "principal_refractive_indices": [1.766, 1.794, 1.805], "birefringence": 0.039, "reflectance_below_the_gap": 0.08, "electronic_polarisability_Å3_per_formula_unit": 12.3, "static_permittivity_tensor": [[7.56, 0, -0.34], [0, 5.51, 0], [-0.34, 0, 6.53]], "electronic_permittivity_tensor": [[3.14, 0, 0.05], [0, 3.22, 0], [0.05, 0, 3.24]], "born_charges_e": [{"site": "Ag", "mean": 1.31, "tensor": [[1.17, 0, 0.08], [0, 1.22, 0], [0.17, 0, 1.53]]}, {"site": "Mn", "mean": 3.81, "tensor": [[4.02, 0, 0.05], [0, 3.45, 0], [0.07, 0, 3.96]]}, {"site": "F1", "mean": -1.06, "tensor": [[-2.08, 0, 0.06], [0, -0.46, 0], [-0.12, 0, -0.66]]}, {"site": "F2", "mean": -1.08, "tensor": [[-0.55, 0.1, -0.08], [0.06, -1.24, -0.81], [-0.04, -0.59, -1.43]]}], "infrared_active_frequencies_cm-1": [87, 129, 164, 202, 228, 270, 285, 307, 339, 562, 569, 583], "permittivity_that_each_adds": [1.19, 0.47, 0.71, 0.0, 0.0, 0.01, 0.0, 0.02, 0.06, 0.29, 0.29, 0.3], "other_optical_frequencies_cm-1": [-12, 59, 98, 116, 118, 141, 273, 292, 304, 483, 486, 546], "highest_polar_longitudinal_frequency_cm-1": 663}, "ground_state": {"method": "r²SCAN+U", "program": "dft", "energy_above_hull_meV_per_atom": 0, "magnetic_order": "ferromagnetic", "kind_of_order_is_decided_in_this_method": false}, "notes_on_the_results": {"notes": ["Of the 3.33 that the ions add to the mean permittivity, 1.19 comes from the vibration at 87 cm⁻¹ (kinetic energy 43% F, 43% Ag and 14% Mn), 0.71 from that at 164 cm⁻¹ (43% Ag, 42% F and 15% Mn) and 0.47 from that at 129 cm⁻¹ (44% F, 40% Ag and 15% Mn).", "The lowest optical vibration's kinetic energy is 97% F, and the highest one's 54% F and 45% Mn.", "The lowest frequency is too near zero to tell whether the crystal would distort, since for such a vibration a real one under 29 cm⁻¹ can't be told from an imaginary one.", "By site, the lowest vibration's kinetic energy is 51% F2 and 46% F1.", "The structure's symmetry forbids piezoelectricity.", "For comparison, the crystal was relaxed again and calculated wholly in PBEsol, with a U of 3.9 eV on Mn. Its volume there is 0.6% larger. Its gap on the k-mesh is then 0.88 eV. That gives a mean electronic permittivity of 5.28 and a static one of 8.54, with the lowest vibration at 19 cm⁻¹. That relaxation, and any run in PBEsol with phonons or Berry phases, count in this record's times, but not in its values.", "The remaining notes are on the crystal's structure and ground state.", "The magnetic order is undecided, since the lowest states are too close to rank with confidence.", "The gap depends on the order: in r²SCAN+U and on the same k-points, another state, with opposed spins and no net moment, has a gap that is 0.07 eV wider."]}, "run_times": {"this_property": ["r²SCAN+U finite-difference Γ-point phonons with their ground state (9 atoms, 128 k-points, spin-polarised): 58 s on 16 vCPUs (AMD EPYC).", "r²SCAN+U single point with Berry-phase polarisation, 6 runs (9 atoms, 180 k-points, spin-polarised): 9 to 14 s each on 4 vCPUs (AMD EPYC), summing to 77 s.", "r²SCAN+U single point with Berry-phase polarisation, 11 runs (9 atoms, 180 k-points, spin-polarised): 7 to 11 s each on 16 vCPUs (AMD EPYC), summing to 98 s.", "HSE06 single point (9 atoms, 45 k-points, spin-polarised): 12 s on 16 vCPUs (AMD EPYC).", "HSE06 DFPT permittivity and Born charges with their ground state (9 atoms, 45 k-points, further k-points of its own for the field's response, spin-polarised): 1.9 min on 16 vCPUs (AMD EPYC).", "PBEsol+U single point, 3 runs (9 atoms, spin-polarised): from 7 s (100 k-points) to 18 s (360 k-points) on 4 vCPUs (AMD EPYC), summing to 40 s.", "PBEsol+U relaxation (9 atoms, 100 k-points, spin-polarised, 7 steps): 15 s on 4 vCPUs (AMD EPYC).", "PBEsol+U relaxation (9 atoms, 160 k-points, spin-polarised, 2 steps): 8 s on 16 vCPUs (AMD EPYC).", "PBEsol+U single point with band energies (9 atoms, 324 k-points, bands at 301 k-points, spin-polarised): 13 s on 16 vCPUs (AMD EPYC).", "PBEsol+U single point with band energies (9 atoms, 324 k-points, bands at 20 k-points, spin-polarised): 16 s on 4 vCPUs (AMD EPYC).", "PBEsol+U DFPT Γ-point phonons, permittivity and Born charges with their ground state (9 atoms, 192 k-points, further k-points of its own for the field's response, spin-polarised): 39 s on 16 vCPUs (AMD EPYC).", "Together these used 1.7 vCPU-hours."]}}